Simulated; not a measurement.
{"formula": "ScTi5", "space_group": "C2/c", "property": "plasma frequency and Fermi velocity", "method": {"name": "r²SCAN", "program": "The DFT code and BoltzTraP2 26.3.1", "known_error": "In our tests on 28 metals, its plasma frequencies missed the measured ones by 13% in the median and were mostly too high, most of all in the magnets Fe and FeSn, at 1.7 and 2.6 times the measured."}, "notes": ["BoltzTraP2 interpolated the bands from 2062 irreducible k-points. The sums over the Fermi surface are at 300 K, without spin–orbit coupling. The plasma frequency is Drude's, unscreened. All electrons are taken to have one mean free path λ, which isn't calculated. Correlations that make electrons heavier are left out.", "These are the figures of the magnetic order that is given, and can change much with that order."], "caution": "The crystal's structure or ground state is in some doubt; see the notes after the results.", "structure": {"cell": {"a": 7.43, "b": 8.054, "c": 7.399, "beta": 102.04}, "sites": [["Sc", "4e", 0, 0.0836, 0.25], ["Ti", "4e", 0, 0.4229, 0.25], ["Ti", "8f", 0.1244, 0.2533, 0.6275], ["Ti", "8f", 0.24, 0.4141, 0.9978]], "relaxed_in": "r²SCAN", "starting_structure": "a calculated one from the Open Quantum Materials Database"}, "values": {"plasma_frequency_eV": 2.1, "rms_fermi_velocity_1e5_m_per_s": 1.97, "resistivity_times_mean_free_path_1e-16_ohm_m2": 25.4, "lowest_plasma_frequency_eV": 1.85, "highest_plasma_frequency_eV": 2.4, "resistivity_times_mean_free_path_along_best_axis_1e-16_ohm_m2": 22.4, "resistivity_times_mean_free_path_along_worst_axis_1e-16_ohm_m2": 31.3}, "ground_state": {"method": "r²SCAN", "program": "dft", "energy_above_hull_meV_per_atom": 67, "magnetic_order": "antiferromagnetic", "kind_of_order_is_decided_in_this_method": false}, "notes_on_the_results": {"notes": ["The plasma frequency is 2.40 eV at 16° from a, 2.01 along b and 1.85 at 16° from the normal to the ab plane, with a root mean square of 2.10. On their own k-mesh, these sums have 0.78 states per eV and atom at the Fermi level.", "The resistivity times λ is 22.4 × 10⁻¹⁶ Ω m² at 13° from a, 23.9 along b and 31.3 at 13° from the normal to the ab plane, with a harmonic mean of 25.4.", "The remaining notes are on the crystal's structure and ground state.", "Another structure of this formula, one built by analogy with a form of ScHf₅, in space group P-62m, lies 19 meV per atom below the crystal.", "The magnetic order is undecided, since the lowest states are too close to rank with confidence. DFT often gives a metal weak moments that the real one lacks, so this one's may not be real."]}, "run_times": {"this_property": ["r²SCAN single point with band energies, 10 runs (12 atoms, 432 k-points, spin-polarised): from 60 s (bands at 688 k-points) to 3.4 min (bands at 320 k-points) on 16 vCPUs, summing to 21 min.", "BoltzTraP2, band interpolation and Boltzmann transport, 4 runs (12 atoms, 18 bands): from 6 s (107 irreducible k-points) to 22 s (2,062 irreducible k-points) on 4 vCPUs, summing to 40 s.", "Together these used 5.8 vCPU-hours."]}}